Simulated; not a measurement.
{"formula": "ZrMo", "space_group": "Imma", "property": "Bader charges", "method": {"name": "r²SCAN, with Bader's analysis of the density", "program": "our DFT code", "known_error": "In our tests on over 100 crystals, our DFT code's and VASP's mean charges of an element differed by 0.01 e in the median, and by about 0.3 e at most, in perchlorates, where our DFT code's match a calculation with all the electrons."}, "notes": ["A Bader charge is not an oxidation state: in a salt it's usually smaller, and in an alloy it also counts how the atoms share the space.", "Our own script averages the atoms' charges, and gives any maximum of the density on a bond between two like atoms of a non-metal or metalloid to those atoms.", "Electrons between the atoms, as in an electride, count as an atom's unless the density has a maximum there."], "structure": {"cell": {"a": 3.318, "b": 4.739, "c": 9.594}, "sites": [["Zr", "4e", 0, 0.25, 0.1153], ["Mo", "4e", 0, 0.25, 0.6451]], "relaxed_in": "r²SCAN", "starting_structure": "a calculated one from the Alexandria database"}, "values": {"mean_charges_e": {"Zr": 1.03, "Mo": -1.03}, "mean_basin_volumes_Å3": {"Zr": 15.7, "Mo": 22.0}}, "ground_state": {"method": "r²SCAN", "program": "our DFT code", "energy_above_hull_meV_per_atom": 84, "magnetic_order": "none"}, "run_times": {"this_property": ["Our DFT code, r²SCAN single point with Bader charges (4 atoms, 2,880 k-points): 21 s on 4 vCPUs (AMD EPYC)."]}}